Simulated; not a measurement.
{"material": "amorphous Si₂Tb₂O₇ on GaN", "family": "amorphous insulators on GaN and silicon carbide", "design": {"channel": "GaN", "host": "Si", "guest": "Tb", "share": 0.5, "nitrogen": 0}, "what": "one periodic stack of amorphous Si₂Tb₂O₇ and GaN(0001), with two interfaces", "formula": "Ga120Tb20H18N120O79Si20", "method": "Quenched from the melt with the learned potential PET-MAD, and partly relaxed in r²SCAN (our DFT code) with the channel's inner planes held. The barriers use this stack's line-up, HSE06 edges for the channel, and dielectric-dependent PBE0 edges for the vibrating glass. The channel is two mirrored halves, whose backs are capped with hydrogen and face each other across a gap.", "check_against_measurements": {"summary": "Barriers for holes were compared with 18 photoemission values from three groups, mostly of simple oxides on GaN. A change of insulator within one group's values was 0.63 eV off, against 1.03 eV for predicting no change, but among the metal oxides alone it was hardly better than predicting no change. Barriers for electrons failed the same check (1.6 eV off, no better than no change), and oxynitrides, the interface's own dipole and the other properties are unchecked.", "properties": {"barrier for holes": {"bar": "missed, with an error in a change of 0.63 eV, where 0.5 was allowed and predicting no change gives 1.03", "least_change_taken_as_resolved": "0.65 eV"}}, "failed": {"barrier for electrons": "an error in a change of 1.63 eV, against a bar of 0.50 and 1.60 for predicting no change"}}, "known_limit": "Against 12 measured cases on GaN and SiC, ten of this method's conduction edges were within about 0.8 eV, as often high as low. MgO's was about 3 eV too low, and that of an oxide of Al and Ti 1.5 eV too high. So a change in the barrier for electrons between insulators was no better than predicting none. Where our DFT code holds a lanthanide's 4f shell in the core, it uses pslibrary's PAW files with an added f projector. That projector was set by agreement with VASP, so a repeat in VASP isn't wholly independent.", "caveats": ["The learned potential treated Tb as Y. DFT has Tb with its 4f shell in the core, so the edges leave out any 4f levels.", "By our own rule, a cell is partly crystallised if its cations' strongest Bragg peak is over half a perfect crystal's. Glassy ones have 0.15 to 0.4 of it, and some lie between.", "The hybrid's gaps of these glasses can miss those of real films by about 2 eV either way. Silica's is 9.9 eV against a measured 8.9 (Afanas'ev and Stesmans, 2000), and MgO's barriers on GaN are 2.3 eV for holes and 0.1 for electrons, against a measured 1.2 and 2.8 (Supardan and colleagues, 2019)."], "against_photoemission": "This very pair wasn't compared. In the check's SiO₂ on GaN, the barrier for holes is within 0.1 eV of the median of 2 series of measurements (whose values span 1.2 eV). This design may miss by another amount.", "quench_ps": 13.8, "partly_crystallised": false, "strongest_bragg_peak_of_the_cations": 0.229, "barriers_ev": {"electrons": 3.582, "holes": 0.507}, "r2scan_gap_at_one_k_point_ev": 1.868, "largest_force_left_ev_angstrom": 0.181, "structure_from_learned_potential": {"lattice_angstrom": [[9.567, 5.524, 0.0], [-9.567, 5.524, 0.0], [0.0, 0.0, 46.116]], "sites_fractional": [["Ga", 0.992, 0.4979, 0.6099], ["Ga", 0.1717, 0.8359, 0.6093], ["Ga", 0.9985, 0.997, 0.6054], ["Ga", 0.1621, 0.3328, 0.6065], ["Ga", 0.3335, 0.6685, 0.6102], ["Ga", 0.329, 0.1712, 0.6093], ["Ga", 0.5032, 0.5028, 0.6097], ["Ga", 0.6661, 0.8342, 0.6046], ["Ga", 0.5037, 0.0023, 0.607], ["Ga", 0.6665, 0.336, 0.6104], ["Ga", 0.8385, 0.6725, 0.6074], ["Ga", 0.8315, 0.1651, 0.6075], ["N", 0.1632, 0.6638, 0.5962], ["N", 0.3362, 0.0056, 0.5961], ["N", 0.1657, 0.1683, 0.5929], ["N", 0.3333, 0.5019, 0.5961], ["N", 0.4964, 0.833, 0.5934], ["N", 0.4989, 0.3332, 0.5959], ["N", 0.6679, 0.6676, 0.5938], ["N", 0.834, 0.0009, 0.5928], ["N", 0.6657, 0.17, 0.5945], ["N", 0.8303, 0.5008, 0.5947], ["N", 0.0082, 0.8354, 0.5933], ["N", 0.9956, 0.3348, 0.5946], ["Ga", 0.1659, 0.6659, 0.553], ["Ga", 0.3333, 0.001, 0.5526], ["Ga", 0.1671, 0.167, 0.5514], ["Ga", 0.3341, 0.5009, 0.5528], ["Ga", 0.4987, 0.8329, 0.5515], ["Ga", 0.5002, 0.3332, 0.5529], ["Ga", 0.6668, 0.666, 0.5518], ["Ga", 0.8338, 0.0006, 0.551], ["Ga", 0.6665, 0.1677, 0.5521], ["Ga", 0.8329, 0.4997, 0.5524], ["Ga", 0.0013, 0.8332, 0.5515], ["Ga", 0.9992, 0.3339, 0.5521], ["N", 0.0, 0.5, 0.5382], ["N", 0.1667, 0.8333, 0.5382], ["N", 0.0, 0.0, 0.5382], ["N", 0.1667, 0.3333, 0.5382], ["N", 0.3333, 0.6667, 0.5382], ["N", 0.3333, 0.1667, 0.5382], ["N", 0.5, 0.5, 0.5382], ["N", 0.6667, 0.8333, 0.5382], ["N", 0.5, 0.0, 0.5382], ["N", 0.6667, 0.3333, 0.5382], ["N", 0.8333, 0.6667, 0.5382], ["N", 0.8333, 0.1667, 0.5382], ["Ga", 0.0, 0.5, 0.4958], ["Ga", 0.1667, 0.8333, 0.4958], ["Ga", 0.0, 0.0, 0.4958], ["Ga", 0.1667, 0.3333, 0.4958], ["Ga", 0.3333, 0.6667, 0.4958], ["Ga", 0.3333, 0.1667, 0.4958], ["Ga", 0.5, 0.5, 0.4958], ["Ga", 0.6667, 0.8333, 0.4958], ["Ga", 0.5, 0.0, 0.4958], ["Ga", 0.6667, 0.3333, 0.4958], ["Ga", 0.8333, 0.6667, 0.4958], ["Ga", 0.8333, 0.1667, 0.4958], ["N", 0.1667, 0.6667, 0.4819], ["N", 0.3333, 1.0, 0.4819], ["N", 0.1667, 0.1667, 0.4819], ["N", 0.3333, 0.5, 0.4819], ["N", 0.5, 0.8333, 0.4819], ["N", 0.5, 0.3333, 0.4819], ["N", 0.6667, 0.6667, 0.4819], ["N", 0.8333, 1.0, 0.4819], ["N", 0.6667, 0.1667, 0.4819], ["N", 0.8333, 0.5, 0.4819], ["N", 0.0, 0.8333, 0.4819], ["N", 1.0, 0.3333, 0.4819], ["Ga", 0.1667, 0.6667, 0.4395], ["Ga", 0.3333, 1.0, 0.4395], ["Ga", 0.1667, 0.1667, 0.4395], ["Ga", 0.3333, 0.5, 0.4395], ["Ga", 0.5, 0.8333, 0.4395], ["Ga", 0.5, 0.3333, 0.4395], ["Ga", 0.6667, 0.6667, 0.4395], ["Ga", 0.8333, 1.0, 0.4395], ["Ga", 0.6667, 0.1667, 0.4395], ["Ga", 0.8333, 0.5, 0.4395], ["Ga", 0.0, 0.8333, 0.4395], ["Ga", 1.0, 0.3333, 0.4395], ["N", 0.0, 0.5, 0.4256], ["N", 0.1667, 0.8333, 0.4256], ["N", 0.0, 0.0, 0.4256], ["N", 0.1667, 0.3333, 0.4256], ["N", 0.3333, 0.6667, 0.4256], ["N", 0.3333, 0.1667, 0.4256], ["N", 0.5, 0.5, 0.4256], ["N", 0.6667, 0.8333, 0.4256], ["N", 0.5, 0.0, 0.4256], ["N", 0.6667, 0.3333, 0.4256], ["N", 0.8333, 0.6667, 0.4256], ["N", 0.8333, 0.1667, 0.4256], ["Ga", 0.0, 0.5, 0.3831], ["Ga", 0.1667, 0.8333, 0.3831], ["Ga", 0.0, 0.0, 0.3831], ["Ga", 0.1667, 0.3333, 0.3831], ["Ga", 0.3333, 0.6667, 0.3831], ["Ga", 0.3333, 0.1667, 0.3831], ["Ga", 0.5, 0.5, 0.3831], ["Ga", 0.6667, 0.8333, 0.3831], ["Ga", 0.5, 0.0, 0.3831], ["Ga", 0.6667, 0.3333, 0.3831], ["Ga", 0.8333, 0.6667, 0.3831], ["Ga", 0.8333, 0.1667, 0.3831], ["N", 0.1667, 0.6667, 0.3693], ["N", 0.3333, 1.0, 0.3693], ["N", 0.1667, 0.1667, 0.3693], ["N", 0.3333, 0.5, 0.3693], ["N", 0.5, 0.8333, 0.3693], ["N", 0.5, 0.3333, 0.3693], ["N", 0.6667, 0.6667, 0.3693], ["N", 0.8333, 1.0, 0.3693], ["N", 0.6667, 0.1667, 0.3693], ["N", 0.8333, 0.5, 0.3693], ["N", 0.0, 0.8333, 0.3693], ["N", 1.0, 0.3333, 0.3693], ["H", 0.3333, 1.0, 0.3471], ["H", 0.1667, 0.1667, 0.3471], ["H", 0.3333, 0.5, 0.3471], ["H", 0.5, 0.8333, 0.3471], ["H", 0.6667, 0.6667, 0.3471], ["H", 0.6667, 0.1667, 0.3471], ["H", 0.8333, 0.5, 0.3471], ["H", 0.0, 0.8333, 0.3471], ["H", 1.0, 0.3333, 0.3471], ["Ga", 0.9994, 0.4969, 0.0019], ["Ga", 0.1608, 0.8262, 0.0017], ["Ga", 0.9903, 0.9898, 0.0004], ["Ga", 0.1635, 0.3351, 0.0015], ["Ga", 0.3305, 0.6639, 0.0017], ["Ga", 0.3257, 0.1578, 0.0012], ["Ga", 0.4924, 0.4883, 0.9983], ["Ga", 0.6639, 0.8266, 0.0018], ["Ga", 0.492, 0.9953, 0.0015], ["Ga", 0.6572, 0.3275, 0.9989], ["Ga", 0.8287, 0.6634, 0.0008], ["Ga", 0.8291, 0.1638, 0.0008], ["N", 0.1642, 0.6628, 0.0155], ["N", 0.3273, 0.994, 0.016], ["N", 0.1579, 0.1627, 0.0123], ["N", 0.3328, 0.4972, 0.0143], ["N", 0.4985, 0.8306, 0.0137], ["N", 0.4923, 0.3244, 0.0144], ["N", 0.6586, 0.6564, 0.0139], ["N", 0.8284, 0.9962, 0.0145], ["N", 0.661, 0.1633, 0.0132], ["N", 0.8289, 0.4949, 0.0126], ["N", 0.9952, 0.8286, 0.0147], ["N", 0.9955, 0.3295, 0.0151], ["Ga", 0.1666, 0.6664, 0.0572], ["Ga", 0.3327, 0.9994, 0.0573], ["Ga", 0.1655, 0.1662, 0.056], ["Ga", 0.3342, 0.4998, 0.0565], ["Ga", 0.4999, 0.833, 0.0566], ["Ga", 0.4994, 0.3326, 0.0563], ["Ga", 0.6651, 0.6645, 0.0563], ["Ga", 0.8331, 0.9999, 0.0566], ["Ga", 0.6661, 0.1668, 0.056], ["Ga", 0.8326, 0.4992, 0.0559], ["Ga", 0.9997, 0.8329, 0.0568], ["Ga", 0.9996, 0.333, 0.057], ["N", 0.0, 0.5, 0.0702], ["N", 0.1667, 0.8333, 0.0702], ["N", 0.0, 0.0, 0.0702], ["N", 0.1667, 0.3333, 0.0702], ["N", 0.3333, 0.6667, 0.0702], ["N", 0.3333, 0.1667, 0.0702], ["N", 0.5, 0.5, 0.0702], ["N", 0.6667, 0.8333, 0.0702], ["N", 0.5, 0.0, 0.0702], ["N", 0.6667, 0.3333, 0.0702], ["N", 0.8333, 0.6667, 0.0702], ["N", 0.8333, 0.1667, 0.0702], ["Ga", 0.0, 0.5, 0.1126], ["Ga", 0.1667, 0.8333, 0.1126], ["Ga", 0.0, 0.0, 0.1126], ["Ga", 0.1667, 0.3333, 0.1126], ["Ga", 0.3333, 0.6667, 0.1126], ["Ga", 0.3333, 0.1667, 0.1126], ["Ga", 0.5, 0.5, 0.1126], ["Ga", 0.6667, 0.8333, 0.1126], ["Ga", 0.5, 0.0, 0.1126], ["Ga", 0.6667, 0.3333, 0.1126], ["Ga", 0.8333, 0.6667, 0.1126], ["Ga", 0.8333, 0.1667, 0.1126], ["N", 0.1667, 0.6667, 0.1265], ["N", 0.3333, 1.0, 0.1265], ["N", 0.1667, 0.1667, 0.1265], ["N", 0.3333, 0.5, 0.1265], ["N", 0.5, 0.8333, 0.1265], ["N", 0.5, 0.3333, 0.1265], ["N", 0.6667, 0.6667, 0.1265], ["N", 0.8333, 1.0, 0.1265], ["N", 0.6667, 0.1667, 0.1265], ["N", 0.8333, 0.5, 0.1265], ["N", 0.0, 0.8333, 0.1265], ["N", 1.0, 0.3333, 0.1265], ["Ga", 0.1667, 0.6667, 0.169], ["Ga", 0.3333, 1.0, 0.169], ["Ga", 0.1667, 0.1667, 0.169], ["Ga", 0.3333, 0.5, 0.169], ["Ga", 0.5, 0.8333, 0.169], ["Ga", 0.5, 0.3333, 0.169], ["Ga", 0.6667, 0.6667, 0.169], ["Ga", 0.8333, 1.0, 0.169], ["Ga", 0.6667, 0.1667, 0.169], ["Ga", 0.8333, 0.5, 0.169], ["Ga", 0.0, 0.8333, 0.169], ["Ga", 1.0, 0.3333, 0.169], ["N", 0.0, 0.5, 0.1828], ["N", 0.1667, 0.8333, 0.1828], ["N", 0.0, 0.0, 0.1828], ["N", 0.1667, 0.3333, 0.1828], ["N", 0.3333, 0.6667, 0.1828], ["N", 0.3333, 0.1667, 0.1828], ["N", 0.5, 0.5, 0.1828], ["N", 0.6667, 0.8333, 0.1828], ["N", 0.5, 0.0, 0.1828], ["N", 0.6667, 0.3333, 0.1828], ["N", 0.8333, 0.6667, 0.1828], ["N", 0.8333, 0.1667, 0.1828], ["Ga", 0.0, 0.5, 0.2253], ["Ga", 0.1667, 0.8333, 0.2253], ["Ga", 0.0, 0.0, 0.2253], ["Ga", 0.1667, 0.3333, 0.2253], ["Ga", 0.3333, 0.6667, 0.2253], ["Ga", 0.3333, 0.1667, 0.2253], ["Ga", 0.5, 0.5, 0.2253], ["Ga", 0.6667, 0.8333, 0.2253], ["Ga", 0.5, 0.0, 0.2253], ["Ga", 0.6667, 0.3333, 0.2253], ["Ga", 0.8333, 0.6667, 0.2253], ["Ga", 0.8333, 0.1667, 0.2253], ["N", 0.1667, 0.6667, 0.2392], ["N", 0.3333, 1.0, 0.2392], ["N", 0.1667, 0.1667, 0.2392], ["N", 0.3333, 0.5, 0.2392], ["N", 0.5, 0.8333, 0.2392], ["N", 0.5, 0.3333, 0.2392], ["N", 0.6667, 0.6667, 0.2392], ["N", 0.8333, 1.0, 0.2392], ["N", 0.6667, 0.1667, 0.2392], ["N", 0.8333, 0.5, 0.2392], ["N", 0.0, 0.8333, 0.2392], ["N", 1.0, 0.3333, 0.2392], ["H", 0.3333, 1.0, 0.2613], ["H", 0.1667, 0.1667, 0.2613], ["H", 0.3333, 0.5, 0.2613], ["H", 0.5, 0.8333, 0.2613], ["H", 0.6667, 0.6667, 0.2613], ["H", 0.6667, 0.1667, 0.2613], ["H", 0.8333, 0.5, 0.2613], ["H", 0.0, 0.8333, 0.2613], ["H", 1.0, 0.3333, 0.2613], ["O", 0.1012, 0.1533, 0.6917], ["O", 0.075, 0.5208, 0.8131], ["O", 0.4155, 0.2176, 0.7177], ["Si", 0.3544, 0.84, 0.6636], ["O", 0.4643, 0.4341, 0.9599], ["O", 0.9411, 0.1636, 0.9112], ["Tb", 0.0206, 0.748, 0.6812], ["Si", 0.7491, 0.9094, 0.8332], ["O", 0.9538, 0.5449, 0.7467], ["Tb", 0.3942, 0.5518, 0.7371], ["Tb", 0.3629, 0.9573, 0.7391], ["O", 0.9539, 0.9616, 0.9595], ["Si", 0.8147, 0.8143, 0.946], ["Si", 0.6233, 0.8887, 0.771], ["O", 0.033, 0.5107, 0.9619], ["O", 0.8113, 0.3606, 0.7983], ["O", 0.9217, 0.6305, 0.8934], ["Si", 0.5429, 0.3792, 0.9381], ["Tb", 0.5863, 0.5867, 0.8026], ["Tb", 0.029, 0.6263, 0.855], ["O", 0.6765, 0.3403, 0.6506], ["O", 0.28, 0.2727, 0.8354], ["O", 0.3762, 0.5426, 0.8219], ["Si", 0.2822, 0.5798, 0.8876], ["O", 0.8215, 0.3136, 0.9129], ["Si", 0.3049, 0.971, 0.9506], ["O", 0.7899, 0.8038, 0.9123], ["O", 0.801, 0.516, 0.8427], ["O", 0.2868, 0.4426, 0.6988], ["O", 0.2281, 0.6493, 0.8648], ["O", 0.8185, 0.5453, 0.6892], ["Tb", 0.1127, 0.0647, 0.851], ["O", 0.3391, 0.6976, 0.65], ["Si", 0.3633, 0.4329, 0.8473], ["O", 0.6275, 0.2349, 0.8402], ["O", 0.1081, 0.6012, 0.7008], ["O", 0.0344, 0.7754, 0.7914], ["O", 0.7652, 0.6968, 0.7747], ["O", 0.4683, 0.4213, 0.7593], ["O", 0.1213, 0.8117, 0.7279], ["O", 0.7068, 0.9716, 0.6932], ["O", 0.9629, 0.2678, 0.7839], ["O", 0.4479, 0.9694, 0.962], ["O", 0.8451, 0.1787, 0.962], ["Tb", 0.7429, 0.172, 0.8693], ["Tb", 0.7221, 0.6285, 0.8772], ["Si", 0.7125, 0.3823, 0.8223], ["O", 0.1759, 0.1018, 0.8992], ["O", 0.2143, 0.4162, 0.7646], ["O", 0.5072, 0.7166, 0.7726], ["Tb", 0.9457, 0.9094, 0.7819], ["O", 0.2766, 0.4384, 0.8755], ["Si", 0.3313, 0.1152, 0.8976], ["O", 0.5906, 0.39, 0.8051], ["O", 0.6453, 0.3433, 0.9591], ["O", 0.1241, 0.2925, 0.6458], ["O", 0.6686, 0.0501, 0.9165], ["O", 0.1882, 0.0303, 0.8086], ["O", 0.548, 0.9689, 0.758], ["O", 0.5142, 0.9727, 0.6497], ["Si", 0.1083, 0.6583, 0.7336], ["Tb", 0.6979, 0.6987, 0.6719], ["O", 0.2487, 0.6927, 0.7521], ["O", 0.5279, 0.5163, 0.6487], ["Tb", 0.8604, 0.5143, 0.9309], ["O", 0.5228, 0.4791, 0.8554], ["O", 0.8684, 0.7111, 0.6456], ["O", 0.6642, 0.8495, 0.6446], ["O", 0.2881, 0.1032, 0.9627], ["Si", 0.8181, 0.1775, 0.9277], ["O", 0.06, 0.1155, 0.7579], ["Tb", 0.4157, 0.1802, 0.8182], ["O", 0.6767, 0.817, 0.9614], ["Tb", 0.764, 0.5946, 0.7355], ["O", 0.7213, 0.9772, 0.8608], ["O", 0.9923, 0.2706, 0.7293], ["O", 0.0172, 0.0051, 0.6448], ["Tb", 0.8266, 0.3197, 0.7453], ["O", 0.3531, 0.1033, 0.8641], ["O", 0.4362, 0.2537, 0.9166], ["Si", 0.9532, 0.36, 0.8107], ["O", 0.8744, 0.8076, 0.7055], ["O", 0.3734, 0.8742, 0.6971], ["O", 0.8374, 0.3228, 0.6956], ["O", 0.7722, 0.9349, 0.7554], ["O", 0.164, 0.3644, 0.9608], ["Tb", 0.0973, 0.1612, 0.9351], ["O", 0.7073, 0.7471, 0.8383], ["Si", 0.8146, 0.4154, 0.6711], ["Tb", 0.4214, 0.3652, 0.6841], ["O", 0.3224, 0.9819, 0.9158], ["O", 0.296, 0.8565, 0.81], ["O", 0.9609, 0.4754, 0.6504], ["O", 0.9218, 0.2938, 0.8425], ["O", 0.5776, 0.568, 0.7092], ["Si", 0.0759, 0.2691, 0.7592], ["O", 0.7936, 0.1322, 0.6463], ["O", 0.0938, 0.8441, 0.8467], ["O", 0.1657, 0.5159, 0.9148], ["O", 0.6573, 0.3615, 0.7438], ["O", 0.6608, 0.9209, 0.8058], ["Tb", 0.5265, 0.8441, 0.9314], ["O", 0.1713, 0.8293, 0.9621], ["O", 0.4327, 0.6858, 0.9013], ["O", 0.6572, 0.4958, 0.917], ["O", 0.2186, 0.8508, 0.6501], ["O", 0.2923, 0.1897, 0.6494], ["O", 0.318, 0.6463, 0.9615], ["Si", 0.1577, 0.8695, 0.8131], ["Tb", 0.9023, 0.0192, 0.7156], ["Si", 0.6748, 0.9888, 0.6603], ["O", 0.4285, 0.1519, 0.77], ["Si", 0.1738, 0.5121, 0.9491], ["O", 0.8317, 0.6865, 0.9609], ["Tb", 0.2874, 0.6563, 0.7987], ["Si", 0.1306, 0.1536, 0.658], ["O", 0.9174, 0.9881, 0.8248], ["Tb", 0.0782, 0.3941, 0.686], ["Si", 0.4868, 0.2889, 0.7487]]}, "structure_after_r2scan": {"lattice_angstrom": [[9.567, 5.524, 0.0], [-9.567, 5.524, 0.0], [0.0, 0.0, 46.116]], "sites_fractional": [["Ga", 0.9945, 0.4997, 0.6106], ["Ga", 0.1725, 0.8373, 0.6097], ["Ga", 0.9998, 0.9989, 0.6056], ["Ga", 0.1648, 0.3352, 0.6065], ["Ga", 0.3355, 0.6709, 0.6104], ["Ga", 0.3313, 0.1727, 0.6089], ["Ga", 0.5071, 0.5053, 0.6096], ["Ga", 0.6675, 0.8352, 0.6039], ["Ga", 0.5053, 0.0036, 0.6073], ["Ga", 0.6693, 0.3373, 0.6106], ["Ga", 0.8418, 0.6742, 0.6083], ["Ga", 0.833, 0.1658, 0.6077], ["N", 0.1648, 0.6655, 0.5962], ["N", 0.338, 0.0064, 0.596], ["N", 0.1672, 0.1701, 0.5928], ["N", 0.3362, 0.5045, 0.5961], ["N", 0.4977, 0.8347, 0.5933], ["N", 0.5018, 0.3348, 0.5957], ["N", 0.672, 0.6698, 0.5936], ["N", 0.8356, 0.0025, 0.5925], ["N", 0.6675, 0.1706, 0.5946], ["N", 0.8331, 0.5025, 0.5949], ["N", 0.0101, 0.8378, 0.5935], ["N", 0.9972, 0.3361, 0.5948], ["Ga", 0.1659, 0.666, 0.5533], ["Ga", 0.3335, 0.001, 0.5528], ["Ga", 0.1671, 0.1672, 0.5514], ["Ga", 0.3345, 0.5014, 0.553], ["Ga", 0.4986, 0.8331, 0.5516], ["Ga", 0.5007, 0.3334, 0.5531], ["Ga", 0.6676, 0.6662, 0.5519], ["Ga", 0.8342, 0.001, 0.5511], ["Ga", 0.6666, 0.1678, 0.5523], ["Ga", 0.8333, 0.5001, 0.5528], ["Ga", 0.0015, 0.8335, 0.5518], ["Ga", 0.9993, 0.3341, 0.5524], ["N", 0.0, 0.5, 0.5382], ["N", 0.1667, 0.8333, 0.5382], ["N", 0.0, 0.0, 0.5382], ["N", 0.1667, 0.3333, 0.5382], ["N", 0.3333, 0.6667, 0.5382], ["N", 0.3333, 0.1667, 0.5382], ["N", 0.5, 0.5, 0.5382], ["N", 0.6667, 0.8333, 0.5382], ["N", 0.5, 0.0, 0.5382], ["N", 0.6667, 0.3333, 0.5382], ["N", 0.8333, 0.6667, 0.5382], ["N", 0.8333, 0.1667, 0.5382], ["Ga", 0.0, 0.5, 0.4958], ["Ga", 0.1667, 0.8333, 0.4958], ["Ga", 0.0, 0.0, 0.4958], ["Ga", 0.1667, 0.3333, 0.4958], ["Ga", 0.3333, 0.6667, 0.4958], ["Ga", 0.3333, 0.1667, 0.4958], ["Ga", 0.5, 0.5, 0.4958], ["Ga", 0.6667, 0.8333, 0.4958], ["Ga", 0.5, 0.0, 0.4958], ["Ga", 0.6667, 0.3333, 0.4958], ["Ga", 0.8333, 0.6667, 0.4958], ["Ga", 0.8333, 0.1667, 0.4958], ["N", 0.1667, 0.6667, 0.4819], ["N", 0.3333, 1.0, 0.4819], ["N", 0.1667, 0.1667, 0.4819], ["N", 0.3333, 0.5, 0.4819], ["N", 0.5, 0.8333, 0.4819], ["N", 0.5, 0.3333, 0.4819], ["N", 0.6667, 0.6667, 0.4819], ["N", 0.8333, 1.0, 0.4819], ["N", 0.6667, 0.1667, 0.4819], ["N", 0.8333, 0.5, 0.4819], ["N", 0.0, 0.8333, 0.4819], ["N", 1.0, 0.3333, 0.4819], ["Ga", 0.1667, 0.6667, 0.4395], ["Ga", 0.3333, 1.0, 0.4395], ["Ga", 0.1667, 0.1667, 0.4395], ["Ga", 0.3333, 0.5, 0.4395], ["Ga", 0.5, 0.8333, 0.4395], ["Ga", 0.5, 0.3333, 0.4395], ["Ga", 0.6667, 0.6667, 0.4395], ["Ga", 0.8333, 1.0, 0.4395], ["Ga", 0.6667, 0.1667, 0.4395], ["Ga", 0.8333, 0.5, 0.4395], ["Ga", 0.0, 0.8333, 0.4395], ["Ga", 1.0, 0.3333, 0.4395], ["N", 0.0, 0.5, 0.4256], ["N", 0.1667, 0.8333, 0.4256], ["N", 0.0, 0.0, 0.4256], ["N", 0.1667, 0.3333, 0.4256], ["N", 0.3333, 0.6667, 0.4256], ["N", 0.3333, 0.1667, 0.4256], ["N", 0.5, 0.5, 0.4256], ["N", 0.6667, 0.8333, 0.4256], ["N", 0.5, 0.0, 0.4256], ["N", 0.6667, 0.3333, 0.4256], ["N", 0.8333, 0.6667, 0.4256], ["N", 0.8333, 0.1667, 0.4256], ["Ga", 0.0, 0.5, 0.3831], ["Ga", 0.1667, 0.8333, 0.3831], ["Ga", 0.0, 0.0, 0.3831], ["Ga", 0.1667, 0.3333, 0.3831], ["Ga", 0.3333, 0.6667, 0.3831], ["Ga", 0.3333, 0.1667, 0.3831], ["Ga", 0.5, 0.5, 0.3831], ["Ga", 0.6667, 0.8333, 0.3831], ["Ga", 0.5, 0.0, 0.3831], ["Ga", 0.6667, 0.3333, 0.3831], ["Ga", 0.8333, 0.6667, 0.3831], ["Ga", 0.8333, 0.1667, 0.3831], ["N", 0.1667, 0.6667, 0.3693], ["N", 0.3333, 1.0, 0.3693], ["N", 0.1667, 0.1667, 0.3693], ["N", 0.3333, 0.5, 0.3693], ["N", 0.5, 0.8333, 0.3693], ["N", 0.5, 0.3333, 0.3693], ["N", 0.6667, 0.6667, 0.3693], ["N", 0.8333, 1.0, 0.3693], ["N", 0.6667, 0.1667, 0.3693], ["N", 0.8333, 0.5, 0.3693], ["N", 0.0, 0.8333, 0.3693], ["N", 1.0, 0.3333, 0.3693], ["H", 0.3333, 1.0, 0.3471], ["H", 0.1667, 0.1667, 0.3471], ["H", 0.3333, 0.5, 0.3471], ["H", 0.5, 0.8333, 0.3471], ["H", 0.6667, 0.6667, 0.3471], ["H", 0.6667, 0.1667, 0.3471], ["H", 0.8333, 0.5, 0.3471], ["H", 0.0, 0.8333, 0.3471], ["H", 1.0, 0.3333, 0.3471], ["Ga", 0.002, 0.4979, 0.0007], ["Ga", 0.163, 0.8274, 0.001], ["Ga", 0.9933, 0.9918, 0.9997], ["Ga", 0.1665, 0.3377, 0.0006], ["Ga", 0.3331, 0.6657, 0.0009], ["Ga", 0.3282, 0.1587, 0.0013], ["Ga", 0.4953, 0.4908, 0.9982], ["Ga", 0.6673, 0.8286, 0.0015], ["Ga", 0.4955, 0.9975, 0.0013], ["Ga", 0.6594, 0.3284, 0.9983], ["Ga", 0.8314, 0.6645, 0.0001], ["Ga", 0.8302, 0.1652, 0.0009], ["N", 0.1663, 0.6638, 0.015], ["N", 0.3294, 0.9945, 0.0158], ["N", 0.1604, 0.1648, 0.0121], ["N", 0.3351, 0.4991, 0.0141], ["N", 0.5011, 0.8319, 0.0135], ["N", 0.4945, 0.3263, 0.0142], ["N", 0.6618, 0.6582, 0.0138], ["N", 0.8317, 0.9982, 0.0143], ["N", 0.6624, 0.1651, 0.0137], ["N", 0.8318, 0.4961, 0.0121], ["N", 0.9979, 0.8304, 0.0144], ["N", 0.9985, 0.3312, 0.0146], ["Ga", 0.1668, 0.6666, 0.0567], ["Ga", 0.3329, 0.9993, 0.0571], ["Ga", 0.1655, 0.1665, 0.0558], ["Ga", 0.3344, 0.4999, 0.0562], ["Ga", 0.5001, 0.8332, 0.0563], ["Ga", 0.4997, 0.3328, 0.0561], ["Ga", 0.6655, 0.6646, 0.0561], ["Ga", 0.8335, 0.0001, 0.0564], ["Ga", 0.6659, 0.167, 0.0561], ["Ga", 0.833, 0.4993, 0.0555], ["Ga", 1.0, 0.8331, 0.0564], ["Ga", 0.0, 0.3333, 0.0566], ["N", 0.0, 0.5, 0.0702], ["N", 0.1667, 0.8333, 0.0702], ["N", 0.0, 0.0, 0.0702], ["N", 0.1667, 0.3333, 0.0702], ["N", 0.3333, 0.6667, 0.0702], ["N", 0.3333, 0.1667, 0.0702], ["N", 0.5, 0.5, 0.0702], ["N", 0.6667, 0.8333, 0.0702], ["N", 0.5, 0.0, 0.0702], ["N", 0.6667, 0.3333, 0.0702], ["N", 0.8333, 0.6667, 0.0702], ["N", 0.8333, 0.1667, 0.0702], ["Ga", 0.0, 0.5, 0.1126], ["Ga", 0.1667, 0.8333, 0.1126], ["Ga", 0.0, 0.0, 0.1126], ["Ga", 0.1667, 0.3333, 0.1126], ["Ga", 0.3333, 0.6667, 0.1126], ["Ga", 0.3333, 0.1667, 0.1126], ["Ga", 0.5, 0.5, 0.1126], ["Ga", 0.6667, 0.8333, 0.1126], ["Ga", 0.5, 0.0, 0.1126], ["Ga", 0.6667, 0.3333, 0.1126], ["Ga", 0.8333, 0.6667, 0.1126], ["Ga", 0.8333, 0.1667, 0.1126], ["N", 0.1667, 0.6667, 0.1265], ["N", 0.3333, 1.0, 0.1265], ["N", 0.1667, 0.1667, 0.1265], ["N", 0.3333, 0.5, 0.1265], ["N", 0.5, 0.8333, 0.1265], ["N", 0.5, 0.3333, 0.1265], ["N", 0.6667, 0.6667, 0.1265], ["N", 0.8333, 1.0, 0.1265], ["N", 0.6667, 0.1667, 0.1265], ["N", 0.8333, 0.5, 0.1265], ["N", 0.0, 0.8333, 0.1265], ["N", 1.0, 0.3333, 0.1265], ["Ga", 0.1667, 0.6667, 0.169], ["Ga", 0.3333, 1.0, 0.169], ["Ga", 0.1667, 0.1667, 0.169], ["Ga", 0.3333, 0.5, 0.169], ["Ga", 0.5, 0.8333, 0.169], ["Ga", 0.5, 0.3333, 0.169], ["Ga", 0.6667, 0.6667, 0.169], ["Ga", 0.8333, 1.0, 0.169], ["Ga", 0.6667, 0.1667, 0.169], ["Ga", 0.8333, 0.5, 0.169], ["Ga", 0.0, 0.8333, 0.169], ["Ga", 1.0, 0.3333, 0.169], ["N", 0.0, 0.5, 0.1828], ["N", 0.1667, 0.8333, 0.1828], ["N", 0.0, 0.0, 0.1828], ["N", 0.1667, 0.3333, 0.1828], ["N", 0.3333, 0.6667, 0.1828], ["N", 0.3333, 0.1667, 0.1828], ["N", 0.5, 0.5, 0.1828], ["N", 0.6667, 0.8333, 0.1828], ["N", 0.5, 0.0, 0.1828], ["N", 0.6667, 0.3333, 0.1828], ["N", 0.8333, 0.6667, 0.1828], ["N", 0.8333, 0.1667, 0.1828], ["Ga", 0.0, 0.5, 0.2253], ["Ga", 0.1667, 0.8333, 0.2253], ["Ga", 0.0, 0.0, 0.2253], ["Ga", 0.1667, 0.3333, 0.2253], ["Ga", 0.3333, 0.6667, 0.2253], ["Ga", 0.3333, 0.1667, 0.2253], ["Ga", 0.5, 0.5, 0.2253], ["Ga", 0.6667, 0.8333, 0.2253], ["Ga", 0.5, 0.0, 0.2253], ["Ga", 0.6667, 0.3333, 0.2253], ["Ga", 0.8333, 0.6667, 0.2253], ["Ga", 0.8333, 0.1667, 0.2253], ["N", 0.1667, 0.6667, 0.2392], ["N", 0.3333, 1.0, 0.2392], ["N", 0.1667, 0.1667, 0.2392], ["N", 0.3333, 0.5, 0.2392], ["N", 0.5, 0.8333, 0.2392], ["N", 0.5, 0.3333, 0.2392], ["N", 0.6667, 0.6667, 0.2392], ["N", 0.8333, 1.0, 0.2392], ["N", 0.6667, 0.1667, 0.2392], ["N", 0.8333, 0.5, 0.2392], ["N", 0.0, 0.8333, 0.2392], ["N", 1.0, 0.3333, 0.2392], ["H", 0.3333, 1.0, 0.2613], ["H", 0.1667, 0.1667, 0.2613], ["H", 0.3333, 0.5, 0.2613], ["H", 0.5, 0.8333, 0.2613], ["H", 0.6667, 0.6667, 0.2613], ["H", 0.6667, 0.1667, 0.2613], ["H", 0.8333, 0.5, 0.2613], ["H", 0.0, 0.8333, 0.2613], ["H", 1.0, 0.3333, 0.2613], ["O", 0.1159, 0.1643, 0.6916], ["O", 0.1002, 0.5202, 0.8109], ["O", 0.4198, 0.2405, 0.7168], ["Si", 0.3555, 0.8441, 0.6639], ["O", 0.474, 0.4459, 0.9595], ["O", 0.9563, 0.1704, 0.9153], ["Tb", 0.0265, 0.7454, 0.6837], ["Si", 0.7796, 0.912, 0.8302], ["O", 0.9617, 0.5387, 0.7496], ["Tb", 0.4026, 0.5593, 0.7394], ["Tb", 0.3738, 0.9514, 0.7422], ["O", 0.9618, 0.9663, 0.9588], ["Si", 0.8221, 0.8179, 0.9457], ["Si", 0.6431, 0.8917, 0.7724], ["O", 0.0396, 0.5133, 0.9607], ["O", 0.8355, 0.3603, 0.7984], ["O", 0.9275, 0.6303, 0.891], ["Si", 0.5471, 0.3835, 0.9381], ["Tb", 0.6035, 0.58, 0.8031], ["Tb", 0.0362, 0.6372, 0.8506], ["O", 0.685, 0.3389, 0.6503], ["O", 0.2898, 0.2715, 0.8347], ["O", 0.3887, 0.5414, 0.8214], ["Si", 0.2912, 0.5861, 0.8855], ["O", 0.8284, 0.3116, 0.9112], ["Si", 0.3113, 0.9736, 0.9504], ["O", 0.7914, 0.8019, 0.9123], ["O", 0.8083, 0.5154, 0.8407], ["O", 0.2945, 0.4663, 0.6994], ["O", 0.2391, 0.6499, 0.8605], ["O", 0.8201, 0.543, 0.6897], ["Tb", 0.1078, 0.072, 0.8485], ["O", 0.3398, 0.7014, 0.6501], ["Si", 0.3736, 0.4311, 0.8467], ["O", 0.6522, 0.2286, 0.8388], ["O", 0.1149, 0.6118, 0.7041], ["O", 0.0676, 0.753, 0.8029], ["O", 0.7902, 0.6865, 0.7756], ["O", 0.5089, 0.4416, 0.7586], ["O", 0.125, 0.8129, 0.7366], ["O", 0.7087, 0.9589, 0.6925], ["O", 0.9835, 0.2624, 0.7838], ["O", 0.4546, 0.9736, 0.9616], ["O", 0.8227, 0.1811, 0.9625], ["Tb", 0.7709, 0.1708, 0.868], ["Tb", 0.7291, 0.6298, 0.8766], ["Si", 0.7293, 0.3765, 0.8213], ["O", 0.1834, 0.1031, 0.896], ["O", 0.2354, 0.3906, 0.7625], ["O", 0.5257, 0.7216, 0.7755], ["Tb", 0.9834, 0.8851, 0.7768], ["O", 0.2911, 0.4446, 0.8751], ["Si", 0.3411, 0.121, 0.8968], ["O", 0.6049, 0.3775, 0.8037], ["O", 0.6461, 0.343, 0.9587], ["O", 0.1336, 0.3014, 0.646], ["O", 0.6826, 0.0466, 0.9139], ["O", 0.1975, 0.0285, 0.8076], ["O", 0.5669, 0.9701, 0.7583], ["O", 0.5168, 0.9733, 0.65], ["Si", 0.1152, 0.6577, 0.7382], ["Tb", 0.7057, 0.7073, 0.6726], ["O", 0.261, 0.6911, 0.7553], ["O", 0.5383, 0.523, 0.6481], ["Tb", 0.8677, 0.5139, 0.9288], ["O", 0.5336, 0.4756, 0.8539], ["O", 0.8787, 0.7142, 0.6463], ["O", 0.6642, 0.8483, 0.6435], ["O", 0.2912, 0.1033, 0.9628], ["Si", 0.8235, 0.1782, 0.9278], ["O", 0.0678, 0.1, 0.7553], ["Tb", 0.4317, 0.172, 0.8185], ["O", 0.6848, 0.8212, 0.9614], ["Tb", 0.7478, 0.5749, 0.7354], ["O", 0.8028, 0.9995, 0.8593], ["O", 0.0014, 0.2648, 0.7294], ["O", 0.0151, 0.0125, 0.645], ["Tb", 0.8381, 0.3139, 0.7469], ["O", 0.3913, 0.1224, 0.8651], ["O", 0.4278, 0.2589, 0.9181], ["Si", 0.9797, 0.3603, 0.81], ["O", 0.8867, 0.8074, 0.7066], ["O", 0.3687, 0.8799, 0.6974], ["O", 0.8451, 0.3232, 0.696], ["O", 0.7849, 0.9249, 0.7557], ["O", 0.1704, 0.3688, 0.9598], ["Tb", 0.1235, 0.1661, 0.9345], ["O", 0.7155, 0.7474, 0.8374], ["Si", 0.8191, 0.4145, 0.6718], ["Tb", 0.4135, 0.375, 0.6835], ["O", 0.3299, 0.9883, 0.9157], ["O", 0.3423, 0.9007, 0.8137], ["O", 0.968, 0.4816, 0.6513], ["O", 0.9536, 0.2965, 0.842], ["O", 0.5781, 0.5754, 0.7084], ["Si", 0.0883, 0.2548, 0.7582], ["O", 0.7959, 0.1296, 0.6464], ["O", 0.1295, 0.872, 0.8522], ["O", 0.177, 0.527, 0.9132], ["O", 0.6623, 0.344, 0.7423], ["O", 0.6813, 0.9363, 0.8071], ["Tb", 0.5349, 0.8466, 0.9311], ["O", 0.1775, 0.8311, 0.9614], ["O", 0.4414, 0.699, 0.8985], ["O", 0.6615, 0.4929, 0.916], ["O", 0.2202, 0.8539, 0.65], ["O", 0.2946, 0.1912, 0.6483], ["O", 0.3245, 0.6503, 0.9607], ["Si", 0.1906, 0.8859, 0.819], ["Tb", 0.9107, 0.0176, 0.7157], ["Si", 0.6767, 0.9861, 0.6602], ["O", 0.4279, 0.1513, 0.7681], ["Si", 0.1809, 0.5164, 0.9478], ["O", 0.8381, 0.6891, 0.9603], ["Tb", 0.315, 0.6801, 0.8048], ["Si", 0.1354, 0.1586, 0.6578], ["O", 0.9349, 0.9669, 0.8165], ["Tb", 0.0841, 0.4005, 0.6872], ["Si", 0.496, 0.2915, 0.7478]]}, "definitions": "The barrier for holes is the channel's valence edge less the insulator's, and that for electrons is the insulator's conduction edge less the channel's. By our own rule, the glass's valence edge passes over one filled level for every 20 anions, which in oxides usually puts it 0.2 to 0.7 eV under the highest, and with nitrogen can put it further. Its conduction edge passes over up to as many empty levels that are spread over fewer than ten atoms.", "run_times": ["r²SCAN and HSE06 on the channel's crystal in our DFT code (4 atoms): 11 s on 16 vCPUs (Intel Xeon).", "melt, quench and vibrations of the glass with PET-MAD, 6 runs (110 atoms): 1,655 to 3,302 s each on 4 vCPUs (AMD EPYC).", "r²SCAN relaxation of the glass in our DFT code, 6 runs (110 atoms): 213 to 869 s each on 16 vCPUs (AMD EPYC, Intel Xeon).", "levels of the glass in our DFT code, once with HSE06 and twice with dielectric-dependent PBE0, 6 runs (110 atoms): 219 to 631 s each on 16 vCPUs (AMD EPYC, Intel Xeon).", "melt and quench of the insulator on the channel with PET-MAD, 10 runs (287 atoms): 1,121 to 1,557 s each on 16 vCPUs (AMD EPYC, Intel Xeon).", "r²SCAN relaxation of the stack in our DFT code, 10 runs (377 atoms): 394 to 1,197 s each on 16 vCPUs (Intel Xeon)."]}